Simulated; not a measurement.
{"step": "MoCl5* + Zn* → MoCl4* + ZnCl*", "face": "Mo(110)", "about": "Part of a network of reactions for the thermal atomic layer deposition of Mo on itself. The slab was cut from the crystal at rev-vdW-DF2's lattice (a = 3.149 Å), and is 6.7 Å thick, with its lowest 50% of atoms held. In rev-vdW-DF2's tests of this slab with Cl, CO and an adatom, a finer k-mesh than the energies' moved an energy of adsorption by up to 0.03 eV (1.5%), a wider cell (where the site was the same) by 0.02 eV (0.8%), and more held layers by 0.02 eV (0.9%), where the percentages are of those energies' mean size. ", "method": "Plane-wave PAW DFT in our DFT code. rev-vdW-DF2 made the structures and vibrations, from starts that learned potentials proposed, and r²SCAN+rVV10, optB88-vdW and RPBE are single points on those structures. optB88-vdW is close kin to rev-vdW-DF2, so their agreement shows little, and RPBE has no dispersion, so it binds large fragments too weakly. A star marks what is adsorbed. Each fragment is alone in its cell on a clean face, where a film that grows is crowded and rough. Energies are electronic, with no zero-point energy unless they say so. The slab is Mo64, with its lowest 32 atoms held, in a cell of 1.12 nm² by 25 Å, with a dipole correction. Its k-mesh is 2×2 shifted for structures and 3×3 for energies, which are extrapolated from a Gaussian smearing of 0.2 eV. Each energy had a search for lower electronic states. rev-vdW-DF2's also tested for a magnet, and the other methods have spin only where it found one. Reactants and products are each at their lowest found, and apart, from runs that aren't among those timed here. For a metal complex that any cycle doses, a whole silane, H2, O2, O3 and N2O, that is only among the forms in which it lands from the gas.", "search": "The learned potential PET-MAD began 36 scans and 80 guesses with the bonds half made, and refined the lowest.", "known_errors": ["Against 9 binding energies of H, O and small molecules on Ru, Rh and Ir, derived from measurements, the mean absolute error was 0.33 eV (29% of the mean size) in rev-vdW-DF2, 0.49 (43%) in r²SCAN+rVV10, 0.33 (29%) in optB88-vdW and 0.29 (25%) in RPBE. In rev-vdW-DF2, all of them were too strong. RPBE's error is mostly that of NH₃ and two alkanes, which it binds too weakly or not at all. In rev-vdW-DF2, 7 differences between them of over 0.2 eV (0.61 on average) were 25% off, and 100% had the right sign. So rev-vdW-DF2 missed our pass mark (0.2 eV and 25%, with differences under 50% off and 85% right in sign). Trends between faces are barely tested. No measured case had a halogen, a precursor or a large ligand, or was on Mo or a compound.", "In all 26 whole reactions that were checked against tabulated enthalpies (of metal halides, carbonyls and RuO₄), all four methods put the way from the gaseous precursor to the film too far uphill, by a mean 1.6 to 1.9 eV a molecule (47% to 57% of the mean size). Their spread doesn't show this error, and how it's shared among the steps is unknown.", "A random 162 steps were searched again on PET-MAD alone, about three times as hard and from another seed. In rev-vdW-DF2 its top was over 0.1 eV lower (about 14% of a typical barrier) in 24, and that much higher in 11. Only 10 of the lower ones were converged saddles that lead to the products, and those were at most 0.5 eV lower.", "As a test of the program alone, VASP made r²SCAN+rVV10 single points on the same structures for 1099 steps of smaller fragments without spin. Its barriers differed from our DFT code's by a mean 0.004 eV (0.6% of their mean size), and by at most 0.03."], "outcome": "Its barrier is unknown, which doesn't show that the step is slow. The search with the potential found no path from these reactants to these products.", "reaction_energy_eV": {"rev-vdW-DF2": -0.72, "r²SCAN+rVV10": -0.68, "optB88-vdW": -0.82, "RPBE": -0.82, "range": "0.14 eV, 18% of their mean size (0.14 eV without RPBE)", "signs": "agree"}, "run_times": ["a search for a fragment's poses with the learned potential PET-MAD (70 atoms): 334 s on 16 vCPUs (AMD EPYC).", "a search for a step's saddles with the learned potential PET-MAD (71 atoms): 627 s on 16 vCPUs (Intel Xeon)."]}